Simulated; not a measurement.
{"formula": "LaTiRh2Al", "space_group": "I-4m2", "property": "plasma frequency and Fermi velocity", "method": {"name": "r²SCAN", "program": "The DFT code and BoltzTraP2 26.3.1", "known_error": "In our tests on 28 metals, its plasma frequencies missed the measured ones by 13% in the median and were mostly too high, most of all in the magnets Fe and FeSn, at 1.7 and 2.6 times the measured."}, "notes": ["BoltzTraP2 interpolated the bands from 187 irreducible k-points. The sums over the Fermi surface are at 300 K, without spin–orbit coupling. The plasma frequency is Drude's, unscreened. All electrons are taken to have one mean free path λ, which isn't calculated. Correlations that make electrons heavier are left out."], "structure": {"cell": {"a": 4.095, "c": 11.487}, "sites": [["La", "2a", 0, 0, 0], ["Ti", "2c", 0, 0.5, 0.25], ["Rh", "4e", 0, 0, 0.3799], ["Al", "2d", 0, 0.5, 0.75]], "relaxed_in": "r²SCAN", "starting_structure": "a calculated one from the Alexandria database"}, "values": {"plasma_frequency_eV": 3.37, "rms_fermi_velocity_1e5_m_per_s": 3.1, "resistivity_times_mean_free_path_1e-16_ohm_m2": 14.2, "lowest_plasma_frequency_eV": 2.45, "highest_plasma_frequency_eV": 3.75, "resistivity_times_mean_free_path_along_best_axis_1e-16_ohm_m2": 11.9, "resistivity_times_mean_free_path_along_worst_axis_1e-16_ohm_m2": 23.1}, "ground_state": {"method": "r²SCAN", "program": "dft", "energy_above_hull_meV_per_atom": 60, "magnetic_order": "none"}, "notes_on_the_results": {"notes": ["The plasma frequency is 3.75 eV in the ab plane and 2.45 along c, with a root mean square of 3.37. On their own k-mesh, these sums have 0.87 states per eV and atom at the Fermi level.", "The resistivity times λ is 11.9 × 10⁻¹⁶ Ω m² in the ab plane and 23.1 along c, with a harmonic mean of 14.2."]}, "run_times": {"this_property": ["r²SCAN single point with band energies, 3 runs (5 atoms, 512 k-points): from 12 s (bands at 87 k-points) to 35 s (bands at 320 k-points) on 4 vCPUs (AMD EPYC), summing to 65 s.", "BoltzTraP2, band interpolation and Boltzmann transport, 2 runs (5 atoms, 4 bands): 3 s (187 irreducible k-points) and 4 s (87 irreducible k-points) on 4 vCPUs (AMD EPYC).", "Together these used 4.8 vCPU-minutes."]}}